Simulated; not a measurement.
{"series": "Loss of a proton from Y(III) with 1 × L, at a net charge of 0", "what_changes": "the ligand L", "about": "These values are gathered from the members' own records, and the series may have further members that aren't given here. A pair of members is compared in the methods that have both. The methods disagree on it if two put it in opposite orders, each by more than any stated margin, and it's otherwise too close to tell if one is within that margin. Signs are counted likewise. A percentage is null where the mean size is within the margin. Agreement between methods doesn't show that they're right.", "quantities": [{"quantity": "pKa, with 12 outer waters", "methods_and_checks": ["Single points in def2-TZVPD and SMD water, with any CCSD(T) in a local approximation (DLPNO) and near its basis limit, on B3LYP-D4's structures and vibrations of the lowest forms that a learned potential proposed, at 25 °C. Any CCSD(T) has ωB97M-V's outer waters. All methods share their arrangements, which scatter by about 6 kJ/mol a solute, so small differences between members may be chance. Against 183 pKa values of complexes and oxoacids that were measured, or follow from measured constants, ωB97M-V's values with 12 outer waters were 1.6 powers of ten off on average (26% of their mean size), with a mean error of −0.3. The other methods' average misses were: PBE0-D3(BJ) 2.2, r²SCAN-D4 2.6, CCSD(T) 2.1 (on 81). Between like-charged cases that differ only in the ion or the ligand, the 1548 changes were off by 55% of their measured mean size, and 90% of the 1221 of a power of ten or more had the right sign. Within one oxidation state, the 563 changes were off by 80% of their measured mean size, and 85% of the 362 of a power of ten or more had the right sign. The check of ωB97M-V, whose marks were 2 powers of ten, 50% and 85%, was missed. "], "members": [{"member": "1-hydroxyethane-1,1-diphosphonate", "note": "[Y(C₂H₅O₇P₂)(H₂O)₆] ⇌ [Y(C₂H₄O₇P₂)(H₂O)₄]⁻ + 2 H₂O + H⁺.", "ωB97M-V": 8.9, "PBE0-D3(BJ)": 4.9, "r²SCAN-D4": 6.7}, {"member": "citrate", "note": "[Y(C₆H₅O₇)(H₂O)₅] ⇌ [Y(C₆H₄O₇)(H₂O)₅]⁻ + H⁺.", "ωB97M-V": 8.9, "PBE0-D3(BJ)": 8.8, "r²SCAN-D4": 7.2}], "agreement": {"margin": 0.5, "all methods": {"on_each_member's_sign": {"agree": 2, "disagree": 0}, "on_each_pair's_order": {"agree": 0, "disagree": 0, "too_close_to_tell": 1}}, "PBE0-D3(BJ) against ωB97M-V": {"on_each_member's_sign": {"agree": 2, "disagree": 0}, "on_each_pair's_order": {"agree": 0, "disagree": 0, "too_close_to_tell": 1}, "mean_difference": -2.05, "mean_absolute_difference_as_percent_of_the_mean_size": 23.0, "mean_absolute_difference_in_changes_between_members_as_percent_of_their_mean_size": null}, "r²SCAN-D4 against ωB97M-V": {"on_each_member's_sign": {"agree": 2, "disagree": 0}, "on_each_pair's_order": {"agree": 0, "disagree": 0, "too_close_to_tell": 1}, "mean_difference": -1.95, "mean_absolute_difference_as_percent_of_the_mean_size": 21.9, "mean_absolute_difference_in_changes_between_members_as_percent_of_their_mean_size": null}}}, {"quantity": "pKa, with no outer waters", "methods_and_checks": ["Single points in def2-TZVPD and SMD water, with any CCSD(T) in a local approximation (DLPNO) and near its basis limit, on B3LYP-D4's structures and vibrations of the lowest forms that a learned potential proposed, at 25 °C. Each species' form was chosen by ωB97M-V, allowing for outer waters, and so needn't be its lowest without them, or in another method. Against 184 pKa values of complexes and oxoacids that were measured, or follow from measured constants, ωB97M-V's values with no outer waters were 3.7 powers of ten off on average (61% of their mean size), with a mean error of −1.6. The other methods' average misses were: PBE0-D3(BJ) 3.7, r²SCAN-D4 3.6, LC-ωPBE-D3(BJ) 3.8, CCSD(T) 4.3 (on 98). Between like-charged cases that differ only in the ion or the ligand, the 1583 changes were off by 91% of their measured mean size, and 87% of the 1256 of a power of ten or more had the right sign. Within one oxidation state, the 564 changes were off by 118% of their measured mean size, and 85% of the 363 of a power of ten or more had the right sign. The check of ωB97M-V, whose marks were 2 powers of ten, 50% and 85%, was missed. "], "members": [{"member": "1-hydroxyethane-1,1-diphosphonate", "note": "[Y(C₂H₅O₇P₂)(H₂O)₆] ⇌ [Y(C₂H₄O₇P₂)(H₂O)₄]⁻ + 2 H₂O + H⁺.", "ωB97M-V": 5.6, "PBE0-D3(BJ)": 7.8, "r²SCAN-D4": 7.8, "LC-ωPBE-D3(BJ)": 6.8}, {"member": "citrate", "note": "[Y(C₆H₅O₇)(H₂O)₅] ⇌ [Y(C₆H₄O₇)(H₂O)₅]⁻ + H⁺.", "ωB97M-V": 11.9, "PBE0-D3(BJ)": 15.0, "r²SCAN-D4": 13.4, "LC-ωPBE-D3(BJ)": 15.3}], "agreement": {"margin": 0.5, "all methods": {"on_each_member's_sign": {"agree": 2, "disagree": 0}, "on_each_pair's_order": {"agree": 1, "disagree": 0}}, "PBE0-D3(BJ) against ωB97M-V": {"on_each_member's_sign": {"agree": 2, "disagree": 0}, "on_each_pair's_order": {"agree": 1, "disagree": 0}, "mean_difference": 2.65, "mean_absolute_difference_as_percent_of_the_mean_size": 30.3, "mean_absolute_difference_in_changes_between_members_as_percent_of_their_mean_size": 14.3}, "r²SCAN-D4 against ωB97M-V": {"on_each_member's_sign": {"agree": 2, "disagree": 0}, "on_each_pair's_order": {"agree": 1, "disagree": 0}, "mean_difference": 1.85, "mean_absolute_difference_as_percent_of_the_mean_size": 21.1, "mean_absolute_difference_in_changes_between_members_as_percent_of_their_mean_size": 11.1}, "LC-ωPBE-D3(BJ) against ωB97M-V": {"on_each_member's_sign": {"agree": 2, "disagree": 0}, "on_each_pair's_order": {"agree": 1, "disagree": 0}, "mean_difference": 2.3, "mean_absolute_difference_as_percent_of_the_mean_size": 26.3, "mean_absolute_difference_in_changes_between_members_as_percent_of_their_mean_size": 34.9}}}]}